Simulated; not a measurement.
{"formula": "Y2Rh5Zn2Sb", "space_group": "P4/mbm", "property": "electric field gradients and quadrupole couplings", "method": {"name": "r²SCAN", "program": "dft", "known_error": "In our tests on 74 crystals, 83 quadrupole couplings of various elements lay typically 10% from the measured ones, and within 25% four times in five, though small ones can be far off."}, "notes": ["The gradients are for atoms at rest. Vzz is the tensor's principal value of largest size. A coupling is the size of eQVzz/h, for the isotope's tabulated quadrupole moment Q (Stone, IAEA, INDC(NDS)-0833, 2021). A site's number counts its element's sites in the structure's order.", "Spin–orbit coupling is left out, which can move the gradients at and beside Sb. In our tests it moved some heavy elements' by next to nothing, and Bi's in Bi₂Se₃ by over half."], "caution": "Some of these results are doubtful; see the notes after them.", "values": {"sites": {"Y": {"Vzz_1e21_V_per_m2": -5.32, "asymmetry": 0.04}, "Rh1": {"Vzz_1e21_V_per_m2": -9.59, "asymmetry": 0.1}, "Rh2": {"Vzz_1e21_V_per_m2": 5.15, "asymmetry": 0.7}, "Zn": {"Vzz_1e21_V_per_m2": -4.87, "asymmetry": 0.1, "isotope": "67Zn", "quadrupole_coupling_size_MHz": 14.4, "highest_NQR_line_MHz": 4.3}, "Sb": {"Vzz_1e21_V_per_m2": 5.79, "asymmetry": 0.0, "Vzz_axis": "along c", "isotope": "121Sb", "quadrupole_coupling_size_MHz": 76.1, "highest_NQR_line_MHz": 22.8}}}, "structure": {"cell": {"a": 9.635, "c": 3.618}, "sites": [["Y", "4g", 0.1737, 0.6737, 0], ["Rh", "2c", 0, 0.5, 0.5], ["Rh", "8j", 0.0681, 0.2056, 0.5], ["Zn", "4g", 0.3765, 0.8765, 0], ["Sb", "2a", 0, 0, 0]], "relaxed_in": "r²SCAN", "starting_structure": "a calculated one from the Alexandria database"}, "ground_state": {"method": "r²SCAN", "program": "dft", "energy_above_hull_meV_per_atom": 20, "magnetic_order": "none"}, "notes_on_the_results": {"notes": ["By Löwdin's projections, Sb's p orbital along the axis of Vzz holds 1.06 electrons, and the two across it 1.17 each on average. These counts move charge from anions to cations, so they compare only between sites with like neighbours, and to about 0.03 electron. In our tests an imbalance of under 0.2 electron followed the gradient poorly.", "At Y, Rh1, Rh2 and Zn, a coarser mesh of k-points may change the gradient by up to a quarter, or by 0.04 × 10²¹ V/m² where it is small."]}, "run_times": {"this_property": ["r²SCAN single point with electric field gradients, 2 runs (20 atoms): 8 s (252 k-points) and 12 s (550 k-points) on 16 vCPUs (AMD EPYC).", "r²SCAN single point (20 atoms, 252 k-points): 36 s on 16 vCPUs (Intel Xeon).", "Together these used 15 vCPU-minutes."]}}